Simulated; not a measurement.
{"formula": "IrAs2", "space_group": "P2_1/c", "property": "infrared spectrum", "method": {"name": "r²SCAN, from the harmonic vibrations at Γ and the Born charges", "program": "dft", "known_error": "In our tests of r²SCAN on 200 measured infrared and Raman lines of 41 crystals, half of the frequencies were within 1.6% and nine in ten within 7%, soft ones worst, but no intensity was compared with a measurement."}, "notes": ["By symmetry, the optical modes are 9Ag + 9Bg, seen in Raman spectra alone; and 8Au + 7Bu, seen in infrared spectra alone.", "Only a few kinds of bond are examined in naming a mode's motion, so it may also stretch others.", "The lines are at their harmonic, transverse frequencies. Stability away from Γ wasn't calculated. Intensities are areas, averaged over directions and for a mole of the formula as it's written. A relative one has the largest as 100, and is null where symmetry forbids the line. Brackets give the direction of the field that is absorbed. Only the main shares of the kinetic energy are given.", "The values leave out spin–orbit coupling."], "values": {"infrared_active_lines": 15, "strongest_line_cm-1": 219, "its_intensity_km_per_mol": 332, "total_intensity_km_per_mol": 922, "highest_polar_longitudinal_frequency_cm-1": 304, "lines": [{"frequency_cm-1": 105, "symmetry": "Bg", "relative_intensity": null, "raman_active": true, "kinetic_energy": "Ir 54%, As 46%"}, {"frequency_cm-1": 107, "symmetry": "Ag", "relative_intensity": null, "raman_active": true, "kinetic_energy": "As 51%, Ir 49%"}, {"frequency_cm-1": 123, "symmetry": "Au (∥ b)", "relative_intensity": 0, "raman_active": false, "kinetic_energy": "Ir 75%, As 25%"}, {"frequency_cm-1": 123, "symmetry": "Bg", "relative_intensity": null, "raman_active": true, "kinetic_energy": "Ir 66%, As 34%"}, {"frequency_cm-1": 127, "symmetry": "Ag", "relative_intensity": null, "raman_active": true, "kinetic_energy": "Ir 69%, As 31%"}, {"frequency_cm-1": 135, "symmetry": "Au (∥ b)", "relative_intensity": 7, "raman_active": false, "kinetic_energy": "Ir 64%, As 36%"}, {"frequency_cm-1": 160, "symmetry": "Bu (⊥ b)", "relative_intensity": 1, "raman_active": false, "kinetic_energy": "Ir 92%"}, {"frequency_cm-1": 171, "symmetry": "Ag", "relative_intensity": null, "raman_active": true, "kinetic_energy": "Ir 81%, As 19%"}, {"frequency_cm-1": 177, "symmetry": "Bg", "relative_intensity": null, "raman_active": true, "kinetic_energy": "Ir 78%, As 22%"}, {"frequency_cm-1": 184, "symmetry": "Au (∥ b)", "relative_intensity": 18, "raman_active": false, "kinetic_energy": "As 65%, Ir 35%"}, {"frequency_cm-1": 185, "symmetry": "Ag", "relative_intensity": null, "raman_active": true, "kinetic_energy": "As 93%"}, {"frequency_cm-1": 188, "symmetry": "Bg", "relative_intensity": null, "raman_active": true, "kinetic_energy": "As 63%, Ir 37%"}, {"frequency_cm-1": 193, "symmetry": "Ag", "relative_intensity": null, "raman_active": true, "kinetic_energy": "As 52%, Ir 48%"}, {"frequency_cm-1": 194, "symmetry": "Bu (⊥ b)", "relative_intensity": 53, "raman_active": false, "kinetic_energy": "As 70%, Ir 30%"}, {"frequency_cm-1": 201, "symmetry": "Bg", "relative_intensity": null, "raman_active": true, "kinetic_energy": "As 76%, Ir 24%"}, {"frequency_cm-1": 203, "symmetry": "Au (∥ b)", "relative_intensity": 3, "raman_active": false, "kinetic_energy": "As 74%, Ir 26%", "motion": "stretches Ir–As"}, {"frequency_cm-1": 219, "symmetry": "Bu (⊥ b)", "relative_intensity": 100, "raman_active": false, "kinetic_energy": "As 60%, Ir 40%", "motion": "stretches Ir–As"}, {"frequency_cm-1": 223, "symmetry": "Bu (⊥ b)", "relative_intensity": 5, "raman_active": false, "kinetic_energy": "As 93%", "motion": "stretches Ir–As"}, {"frequency_cm-1": 225, "symmetry": "Au (∥ b)", "relative_intensity": 18, "raman_active": false, "kinetic_energy": "As 84%, Ir 16%", "motion": "stretches Ir–As"}, {"frequency_cm-1": 232, "symmetry": "Bg", "relative_intensity": null, "raman_active": true, "kinetic_energy": "As 77%, Ir 23%", "motion": "stretches Ir–As"}, {"frequency_cm-1": 236, "symmetry": "Ag", "relative_intensity": null, "raman_active": true, "kinetic_energy": "As 91%", "motion": "stretches Ir–As"}, {"frequency_cm-1": 237, "symmetry": "Ag", "relative_intensity": null, "raman_active": true, "kinetic_energy": "As 76%, Ir 24%", "motion": "stretches Ir–As"}, {"frequency_cm-1": 238, "symmetry": "Bu (⊥ b)", "relative_intensity": 14, "raman_active": false, "kinetic_energy": "As 93%", "motion": "stretches Ir–As"}, {"frequency_cm-1": 245, "symmetry": "Au (∥ b)", "relative_intensity": 14, "raman_active": false, "kinetic_energy": "As 85%", "motion": "stretches Ir–As"}, {"frequency_cm-1": 248, "symmetry": "Bg", "relative_intensity": null, "raman_active": true, "kinetic_energy": "As 84%, Ir 16%", "motion": "stretches Ir–As"}, {"frequency_cm-1": 260, "symmetry": "Ag", "relative_intensity": null, "raman_active": true, "kinetic_energy": "As 96%", "motion": "stretches As–As"}, {"frequency_cm-1": 266, "symmetry": "Bu (⊥ b)", "relative_intensity": 2, "raman_active": false, "kinetic_energy": "As 99%", "motion": "stretches As–As"}, {"frequency_cm-1": 267, "symmetry": "Au (∥ b)", "relative_intensity": 0, "raman_active": false, "kinetic_energy": "As 99%", "motion": "stretches As–As"}, {"frequency_cm-1": 281, "symmetry": "Ag", "relative_intensity": null, "raman_active": true, "kinetic_energy": "As 91%", "motion": "stretches Ir–As"}, {"frequency_cm-1": 286, "symmetry": "Bg", "relative_intensity": null, "raman_active": true, "kinetic_energy": "As 100%", "motion": "stretches As–As"}, {"frequency_cm-1": 294, "symmetry": "Bu (⊥ b)", "relative_intensity": 25, "raman_active": false, "kinetic_energy": "As 89%", "motion": "stretches Ir–As"}, {"frequency_cm-1": 296, "symmetry": "Au (∥ b)", "relative_intensity": 16, "raman_active": false, "kinetic_energy": "As 87%", "motion": "stretches Ir–As"}, {"frequency_cm-1": 318, "symmetry": "Bg", "relative_intensity": null, "raman_active": true, "kinetic_energy": "As 98%", "motion": "stretches Ir–As"}]}, "structure": {"cell": {"a": 6.09, "b": 6.097, "c": 6.189, "beta": 112.89}, "sites": [["Ir", "4e", 0.2275, 0.0004, 0.2085], ["As", "4e", 0.1616, 0.1291, 0.8161], ["As", "4e", 0.3456, 0.6256, 0.1265]], "relaxed_in": "r²SCAN", "starting_structure": "a measured one from the Crystallography Open Database"}, "ground_state": {"method": "r²SCAN", "program": "dft", "energy_above_hull_meV_per_atom": 0, "magnetic_order": "none"}, "notes_on_the_results": {"notes": ["The Born charges, as means over directions and each element's atoms, are −5.08 for Ir and 2.54 for As. A line's dipole needn't follow from the mean Born charges, since their principal values run from 1.69 to 2.99 for As.", "The remaining notes are on the crystal's structure and ground state.", "At its size, the gap in r²SCAN is typically 20 to 40% too narrow, by our tests, and can be under half the real one."]}, "run_times": {"this_property": ["r²SCAN DFPT Γ-point phonons, permittivity and Born charges with their ground state (12 atoms, 5×5×5 k-mesh, 8×8×8 k-mesh for the density and further k-points of its own for the field's response): 4.5 min on 16 vCPUs (AMD EPYC)."]}}